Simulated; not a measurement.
{"formula": "In5As3S3", "space_group": "Pmm2", "property": "infrared spectrum", "method": {"name": "r²SCAN+rVV10, from the harmonic vibrations at Γ and the Born charges, with the response to a field in r²SCAN", "program": "dft", "known_error": "In our tests of r²SCAN on 200 measured infrared and Raman lines of 41 crystals, half of the frequencies were within 1.6% and nine in ten within 7%, soft ones worst, but no intensity was compared with a measurement."}, "notes": ["By symmetry, the optical modes are 4A2, seen in Raman spectra alone; and 10A1 + 6B1 + 10B2, seen in both Raman and infrared spectra.", "Only a few kinds of bond are examined in naming a mode's motion, so it may also stretch others.", "The lines are at their harmonic, transverse frequencies. Stability away from Γ wasn't calculated. Intensities are areas, averaged over directions and for a mole of the formula as it's written. A relative one has the largest as 100, and is null where symmetry forbids the line. Brackets give the direction of the field that is absorbed. Only the main shares of the kinetic energy are given."], "caution": "Some of these results are doubtful; see the notes after them.", "structure": {"cell": {"a": 4.167, "b": 12.451, "c": 5.933}, "sites": [["In", "1a", 0, 0, 0], ["In", "2g", 0, 0.3485, 0.0274], ["In", "2h", 0.5, 0.1768, 0.5052], ["As", "1c", 0.5, 0, 0.2634], ["As", "2g", 0, 0.1779, 0.7669], ["S", "1b", 0, 0.5, 0.7775], ["S", "2h", 0.5, 0.3461, 0.2776]], "relaxed_in": "r²SCAN+rVV10", "starting_structure": "a calculated one, made by putting other elements into a structure from the Materials Project or the Crystallography Open Database and relaxing it with the learned potential PET-OMat"}, "values": {"infrared_active_lines": 26, "strongest_line_cm-1": 247, "its_intensity_km_per_mol": 503, "total_intensity_km_per_mol": 3205, "highest_polar_longitudinal_frequency_cm-1": 378, "lines": [{"frequency_cm-1": 32, "symmetry": "A2", "relative_intensity": null, "raman_active": true, "kinetic_energy": "In 73%, As 17%"}, {"frequency_cm-1": 45, "symmetry": "B2 (∥ b)", "relative_intensity": 0, "raman_active": true, "kinetic_energy": "In 71%, As 16%"}, {"frequency_cm-1": 45, "symmetry": "B1 (∥ a)", "relative_intensity": 4, "raman_active": true, "kinetic_energy": "S 47%, In 37%, As 16%"}, {"frequency_cm-1": 50, "symmetry": "B1 (∥ a)", "relative_intensity": 8, "raman_active": true, "kinetic_energy": "S 53%, In 38%"}, {"frequency_cm-1": 52, "symmetry": "B1 (∥ a)", "relative_intensity": 0, "raman_active": true, "kinetic_energy": "In 76%, As 20%"}, {"frequency_cm-1": 56, "symmetry": "A2", "relative_intensity": null, "raman_active": true, "kinetic_energy": "In 77%, As 18%"}, {"frequency_cm-1": 57, "symmetry": "B2 (∥ b)", "relative_intensity": 1, "raman_active": true, "kinetic_energy": "In 75%, As 20%"}, {"frequency_cm-1": 64, "symmetry": "A1 (∥ c)", "relative_intensity": 0, "raman_active": true, "kinetic_energy": "In 74%, As 16%"}, {"frequency_cm-1": 89, "symmetry": "B2 (∥ b)", "relative_intensity": 3, "raman_active": true, "kinetic_energy": "In 74%"}, {"frequency_cm-1": 90, "symmetry": "A1 (∥ c)", "relative_intensity": 0, "raman_active": true, "kinetic_energy": "In 65%, S 21%"}, {"frequency_cm-1": 104, "symmetry": "A1 (∥ c)", "relative_intensity": 6, "raman_active": true, "kinetic_energy": "In 74%, S 19%"}, {"frequency_cm-1": 125, "symmetry": "B2 (∥ b)", "relative_intensity": 0, "raman_active": true, "kinetic_energy": "In 70%, S 20%"}, {"frequency_cm-1": 160, "symmetry": "A1 (∥ c)", "relative_intensity": 1, "raman_active": true, "kinetic_energy": "In 85%"}, {"frequency_cm-1": 190, "symmetry": "A1 (∥ c)", "relative_intensity": 4, "raman_active": true, "kinetic_energy": "As 58%, S 28%"}, {"frequency_cm-1": 202, "symmetry": "B2 (∥ b)", "relative_intensity": 6, "raman_active": true, "kinetic_energy": "S 53%, In 37%"}, {"frequency_cm-1": 209, "symmetry": "B2 (∥ b)", "relative_intensity": 0, "raman_active": true, "kinetic_energy": "As 77%, In 17%"}, {"frequency_cm-1": 216, "symmetry": "A1 (∥ c)", "relative_intensity": 19, "raman_active": true, "kinetic_energy": "As 50%, S 30%, In 20%"}, {"frequency_cm-1": 219, "symmetry": "A1 (∥ c)", "relative_intensity": 79, "raman_active": true, "kinetic_energy": "As 67%, In 32%"}, {"frequency_cm-1": 221, "symmetry": "B1 (∥ a)", "relative_intensity": 42, "raman_active": true, "kinetic_energy": "As 64%, In 36%"}, {"frequency_cm-1": 225, "symmetry": "A2", "relative_intensity": null, "raman_active": true, "kinetic_energy": "As 62%, In 36%"}, {"frequency_cm-1": 226, "symmetry": "B1 (∥ a)", "relative_intensity": 65, "raman_active": true, "kinetic_energy": "As 62%, In 35%"}, {"frequency_cm-1": 229, "symmetry": "B2 (∥ b)", "relative_intensity": 89, "raman_active": true, "kinetic_energy": "As 57%, In 38%"}, {"frequency_cm-1": 233, "symmetry": "B2 (∥ b)", "relative_intensity": 0, "raman_active": true, "kinetic_energy": "As 70%, In 28%"}, {"frequency_cm-1": 237, "symmetry": "A1 (∥ c)", "relative_intensity": 1, "raman_active": true, "kinetic_energy": "As 58%, In 32%"}, {"frequency_cm-1": 246, "symmetry": "A2", "relative_intensity": null, "raman_active": true, "kinetic_energy": "S 82%", "motion": "stretches In–S"}, {"frequency_cm-1": 247, "symmetry": "B1 (∥ a)", "relative_intensity": 100, "raman_active": true, "kinetic_energy": "S 82%", "motion": "stretches In–S"}, {"frequency_cm-1": 296, "symmetry": "B2 (∥ b)", "relative_intensity": 51, "raman_active": true, "kinetic_energy": "S 86%", "motion": "stretches In–S"}, {"frequency_cm-1": 310, "symmetry": "A1 (∥ c)", "relative_intensity": 61, "raman_active": true, "kinetic_energy": "S 82%, In 18%", "motion": "stretches In–S"}, {"frequency_cm-1": 320, "symmetry": "A1 (∥ c)", "relative_intensity": 2, "raman_active": true, "kinetic_energy": "S 78%, In 21%", "motion": "stretches In–S"}, {"frequency_cm-1": 361, "symmetry": "B2 (∥ b)", "relative_intensity": 92, "raman_active": true, "kinetic_energy": "S 83%, In 16%", "motion": "stretches In–S"}]}, "ground_state": {"method": "r²SCAN+rVV10", "program": "dft", "energy_above_hull_meV_per_atom": 55, "magnetic_order": "none"}, "notes_on_the_results": {"notes": ["The second strongest line, at 361 cm⁻¹, is 92% as strong as the strongest, so a small error could make them change places.", "The Born charges, as means over directions and each element's atoms, are 2.65 for In, −2.09 for As and −2.32 for S. A line's dipole needn't follow from the mean Born charges, since their principal values run from 1.77 to 3.71 for In, from −2.42 to −1.64 for As and from −3.96 to −1.02 for S.", "The remaining notes are on the crystal's structure and ground state.", "At its size, the gap in r²SCAN+rVV10 is typically 20 to 40% too narrow, by our tests, and can be under half the real one."]}, "run_times": {"this_property": ["r²SCAN+rVV10 finite-difference Γ-point phonons with their ground state (11 atoms, 150 k-points): 3.5 min on 16 vCPUs (AMD EPYC).", "r²SCAN DFPT permittivity and Born charges with their ground state (11 atoms, 150 k-points, further k-points of its own for the field's response): 65 s on 16 vCPUs (AMD EPYC).", "Together these used 74 vCPU-minutes."]}}